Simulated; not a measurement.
{"formula": "K2MgF4", "space_group": "I4/mmm", "property": "lattice thermal conductivity", "of": {"temperature_K": 600}, "method": {"name": "the phonons' Boltzmann equation with three-phonon, four-phonon and isotope scattering, and wave-like tunnelling between branches, on forces from r²SCAN", "program": "The DFT code, phono3py 4.13 and FourPhonon 1.3, with our own scripts for the force constants", "known_error": "In our tests near 300 K, some in PBEsol, crystals that were too anharmonic for this method or had imaginary modes came out at 0.3 to 4 times the measured value."}, "notes": ["The crystal is taken as perfectly ordered, and any mixing of its elements on one kind of site, as in a solid solution, would usually lower the conductivity, and greatly if their masses differ widely.", "An element's sites are numbered in the order in which the structure lists them.", "Wavevectors q are in the reciprocal axes of the conventional cell.", "The remaining notes are on the crystal's structure and ground state.", "The gap of a halide in r²SCAN is typically 25 to 35% too narrow, by our tests."], "caution": "Some of these results are doubtful; see the notes after them.", "structure": {"cell": {"a": 3.959, "c": 13.126}, "sites": [["K", "4e", 0, 0, 0.3524], ["Mg", "2a", 0, 0, 0], ["F", "4c", 0, 0.5, 0], ["F", "4e", 0, 0, 0.1522]], "relaxed_in": "r²SCAN", "starting_structure": "a calculated one from the Materials Project"}, "values": {"conductivity_W_per_m_K": null}, "ground_state": {"method": "r²SCAN", "program": "dft", "energy_above_hull_meV_per_atom": 0, "magnetic_order": "none"}, "notes_on_the_results": {"notes": ["The conductivity isn't settled, since at 600 K the calculated widths of its phonons are on average 9.9% of their frequencies, and we trust this perturbation theory only up to 8%. Without four-phonon scattering, whose calculated rates are unsure once they are so high, the mean width would be 4.9%. The fitted force constants give no imaginary phonon.", "The solution itself came to 2.01 W/(m K), as a mean over directions. That and the figures below may be far off, and count as no values. In our tests, crystals that were too anharmonic mostly came out at 0.4 to 0.9 times their measured conductivities, but CuI at 4 times. The force constants were fitted to the forces in 98 randomly displaced supercells, with Born charges found by perturbation theory with r²SCAN.", "By direction, the solution came to 2.35 W/(m K) in the plane of a and b, and 1.33 along c.", "The heat capacity is 2.72 MJ/(m³ K). In displacements as large as classical thermal motion's, the cubic forces are 28% of the harmonic ones. The strongest bonds set that figure, which says little of a loosely held atom. Over all the modes, most of which carry little heat, the phonons' widths are on average 9.9% of their frequencies, and would be 4.9% without four-phonon scattering. Four-phonon collisions make 25% of the scattering of those that carry the heat.", "Half of the heat is carried by phonons below 84 cm⁻¹, and nine tenths below 379, in a spectrum that reaches 552. Half is carried by free paths of over 3.6 nm, in modes that hold 2.2% of the heat capacity. Half is carried by phonons that are faster than 3.0 km/s, and half by those that live longer than 1.2 ps. These medians follow whichever modes still carry the heat, so more scattering can raise them.", "By frequency, in steps of 50 cm⁻¹ from zero, the shares of the heat are 29, 29, 8, 6, 4, 6, 7, 6 and 4%, with 4% above 450. By branch, counted from the lowest at each wavevector, the first 6 carry 23, 20, 18, 1, 2 and 0%, and the other 15 together 35%.", "These are the 8 modes with the largest shares of the heat on this mesh of 1,690 wavevectors, each with its number of equivalent wavevectors, its frequency, speed and lifetime, and their joint share: branch 3 at q = (1/13, 0, 1/5), ×8, 45 cm⁻¹, 5.4 km/s, 6.2 ps, 3.4%; branch 1 at q = (1/13, 0, 0), ×4, 17 cm⁻¹, 2.7 km/s, 29 ps, 2.5%; branch 3 at q = (1/13, 0, 0), ×4, 39 cm⁻¹, 5.8 km/s, 5.7 ps, 2.4%; branch 1 at q = (0, 0, 1/5), ×2, 13 cm⁻¹, 2.5 km/s, 80 ps, 2.1%; branch 2 at q = (0, 0, 1/5), ×2, 13 cm⁻¹, 2.5 km/s, 80 ps, 2.1%; branch 1 at q = (1/13, 0, 1/5), ×8, 26 cm⁻¹, 3.2 km/s, 6.5 ps, 1.3%; branch 2 at q = (1/13, 0, 1/5), ×8, 28 cm⁻¹, 3.6 km/s, 5.0 ps, 1.2%; branch 3 at q = (0, 0, 1/5), ×2, 30 cm⁻¹, 5.8 km/s, 8.1 ps, 1.1%. The modes nearest Γ also stand for the longer waves that the mesh misses, so their shares, and those of the lowest frequencies, depend on the mesh. The four-phonon rates are sampled at random, so the lifetime and share of a mode that is scattered mostly that way can be far off.", "It would be 39% higher without four-phonon scattering, the same with one isotope of each element, and 1% lower by relaxation times, which treat every collision as resisting the flow. Tunnelling between modes gives 21% of it, or 0.42 W/(m K), which is left out of the shares of the heat above. Our own correction for the longest sound waves, which phono3py's mesh samples poorly, gives 6% of the conductivity. In grains of 100 nm, whose walls scatter every phonon, it is 1.82 W/(m K), or 91% as much. That includes 0.42 W/(m K) of tunnelling, which was calculated again with the walls' scattering added to the modes' widths. Of the heat in those grains, tunnelling aside, half is carried below 96 cm⁻¹ and nine tenths below 381, and the lowest three branches carry 57%. With tunnelling, the conductivity within such a grain is 2.19 W/(m K) along a, 2.19 along b and 1.08 along c. Tunnelling isn't calculated again for the mean values without four-phonon scattering and with one isotope of each element, but is held at 0.42 W/(m K).", "By the fitted force constants, the lowest optical mode at Γ is 117 cm⁻¹, moving the atoms mostly perpendicular to c, with 96% of its kinetic energy on K; and the lowest mode of the waves that double the cell, at the zone-boundary point q = (0, 0, 1), is 45 cm⁻¹, moving the atoms mostly perpendicular to c, with 45% of its kinetic energy on F (25% on F1 and 20% on F2), 40% on K and 15% on Mg. A mode can be low because its atoms are heavy, so these shares needn't show which atom is held most loosely.", "At 600 K its phonons are strongly damped. Heat then also shifts their frequencies, which is left out, and can change the value by a third or more.", "A separate calculation of its harmonic spectrum, by frozen waves, found no imaginary mode at its own wavevectors."]}, "run_times": {"this_property": ["Drawing of randomly displaced supercells: 1 s on 4 vCPUs (Intel Xeon).", "r²SCAN single point, 102 runs: from 5 s (21 atoms, 12 k-points) to 24 s (35 atoms, 12 k-points) on 4 vCPUs (AMD EPYC), summing to 19 min.", "r²SCAN DFPT permittivity and Born charges with their ground state (7 atoms, 100 k-points, further k-points of its own for the field's response): 5 s on 4 vCPUs (AMD EPYC).", "phono3py and FourPhonon, phonon Boltzmann transport with three-phonon scattering and randomly sampled four-phonon processes, after a fit of force constants to given forces (7 atoms, 1,690 three-phonon q-points): 4.6 min on 16 vCPUs (AMD EPYC).", "Together these used 2.5 vCPU-hours."]}}